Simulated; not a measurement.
{"formula": "MgSn5", "space_group": "C2/m", "property": "Bader charges", "method": {"name": "r²SCAN, with Bader's analysis of the density", "program": "our DFT code", "known_error": "In our tests on over 100 crystals, our DFT code's and VASP's mean charges of an element differed by 0.01 e in the median, and by about 0.3 e at most, in perchlorates, where our DFT code's match a calculation with all the electrons."}, "notes": ["Sites are numbered by element in the order of the structure's list, and are given only where an element's atoms differ by 0.05 e or more.", "A Bader charge is not an oxidation state: in a salt it's usually smaller, and in an alloy it also counts how the atoms share the space.", "Our own script averages the atoms' charges, and gives any maximum of the density on a bond between two like atoms of a non-metal or metalloid to those atoms.", "Electrons between the atoms, as in an electride, count as an atom's unless the density has a maximum there.", "The values leave out spin–orbit coupling.", "The remaining notes are on the crystal's structure and ground state.", "r²SCAN puts grey tin, the reference for Sn, about 0.1 eV per atom too far below white tin, the metal (against the real difference in Mehl et al., arXiv:2010.07168). So a metal's formation energy can be about 0.1 eV too high for each Sn atom, as our fit to measured intermetallics also finds, with a wide scatter. That changes its energy above the hull only where elemental Sn is a competing phase."], "caution": "The crystal's structure or ground state is in some doubt; see the notes after the results.", "values": {"mean_charges_e": {"Mg": 1.42, "Sn": -0.28}, "charges_of_unlike_sites_e": {"Sn1": -0.12, "Sn2": -0.28, "Sn3": -0.37}, "mean_basin_volumes_Å3": {"Mg": 8.6, "Sn": 29.5}}, "structure": {"cell": {"a": 13.412, "b": 3.461, "c": 6.996, "beta": 105.75}, "sites": [["Mg", "2a", 0, 0, 0], ["Sn", "2c", 0, 0, 0.5], ["Sn", "4i", 0.3337, 0, 0.6747], ["Sn", "4i", 0.34, 0, 0.1584]], "relaxed_in": "r²SCAN", "starting_structure": "a calculated one from the Alexandria database"}, "ground_state": {"method": "r²SCAN", "program": "our DFT code", "energy_above_hull_meV_per_atom": 218, "magnetic_order": "none"}, "notes_on_the_results": {"notes": ["The remaining notes are on the crystal's structure and ground state.", "Started from a learned potential's guess instead, DFT relaxes the crystal into another form, with space group C2/m and 26.77 Å³ per atom, which is 31 meV per atom lower, and which the energy above the hull doesn't count.", "Another structure of this formula, one built by analogy with a form of BaSn₅, in space group P6/mmm, lies 14 meV per atom below the crystal."]}, "run_times": {"this_property": ["Our DFT code, r²SCAN single point with Bader charges (6 atoms, 588 k-points): 22 s on 4 vCPUs (AMD EPYC)."]}}